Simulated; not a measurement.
{"formula": "Ba2PdAg3In4", "space_group": "P-4m2", "property": "plasma frequency and Fermi velocity", "method": {"name": "r²SCAN", "program": "The DFT code and BoltzTraP2 26.3.1", "known_error": "In our tests on 28 metals, its plasma frequencies missed the measured ones by 13% in the median and were mostly too high, most of all in the magnets Fe and FeSn, at 1.7 and 2.6 times the measured."}, "notes": ["BoltzTraP2 interpolated the bands from 3410 irreducible k-points. The sums over the Fermi surface are at 300 K, without spin–orbit coupling. The plasma frequency is Drude's, unscreened. All electrons are taken to have one mean free path λ, which isn't calculated. Correlations that make electrons heavier are left out."], "structure": {"cell": {"a": 4.85, "c": 11.283}, "sites": [["Ba", "2g", 0, 0.5, 0.2407], ["Pd", "1a", 0, 0, 0], ["Ag", "1b", 0.5, 0.5, 0], ["Ag", "2g", 0, 0.5, 0.6374], ["In", "1c", 0.5, 0.5, 0.5], ["In", "1d", 0, 0, 0.5], ["In", "2g", 0, 0.5, 0.8888]], "relaxed_in": "r²SCAN", "starting_structure": "a calculated one from the Alexandria database"}, "values": {"plasma_frequency_eV": 4.49, "rms_fermi_velocity_1e5_m_per_s": 5.88, "resistivity_times_mean_free_path_1e-16_ohm_m2": 15.5, "lowest_plasma_frequency_eV": 3.58, "highest_plasma_frequency_eV": 4.88, "resistivity_times_mean_free_path_along_best_axis_1e-16_ohm_m2": 13.0, "resistivity_times_mean_free_path_along_worst_axis_1e-16_ohm_m2": 25.1}, "ground_state": {"method": "r²SCAN", "program": "dft", "energy_above_hull_meV_per_atom": 42, "magnetic_order": "none"}, "notes_on_the_results": {"notes": ["The plasma frequency is 4.88 eV in the ab plane and 3.58 along c, with a root mean square of 4.49. On their own k-mesh, these sums have 0.59 states per eV and atom at the Fermi level.", "The resistivity times λ is 13.0 × 10⁻¹⁶ Ω m² in the ab plane and 25.1 along c, with a harmonic mean of 15.5."]}, "run_times": {"this_property": ["r²SCAN single point with band energies (10 atoms, 192 k-points, bands at 40 k-points): 34 s on 4 vCPUs (AMD EPYC).", "r²SCAN single point with band energies, 12 runs (10 atoms, 192 k-points): from 17 s (bands at 90 k-points) to 66 s (bands at 1,137 k-points) on 16 vCPUs (AMD EPYC), summing to 9.2 min.", "BoltzTraP2, band interpolation and Boltzmann transport, 5 runs (10 atoms, 8 bands): from 3 s (40 irreducible k-points) to 13 s (1,260 irreducible k-points) on 4 vCPUs (Intel Xeon), summing to 31 s.", "BoltzTraP2, band interpolation and Boltzmann transport (10 atoms, 8 bands, 3,410 irreducible k-points): 55 s on 32 vCPUs (Intel Xeon).", "Together these used 3.0 vCPU-hours."]}}